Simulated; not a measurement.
{"formula": "Ag2RuBr4F2", "space_group": "C2/m", "property": "Mössbauer parameters", "of": {"nucleus": "99Ru"}, "method": {"name": "r²SCAN+rVV10", "program": "dft", "known_error": "In our tests its isomer shifts missed 11 measured ones by 0.06 mm/s on average, of a range of 1.9."}, "notes": ["The parameters are for atoms at rest. Velocities are for the γ ray of 89.4 keV. The coupling is eQVzz, for the excited level's tabulated quadrupole moment Q of +231 mb (Stone, IAEA, INDC(NDS)-0833, 2021).", "The hyperfine field rests on the calculated magnetic order, leaves out its orbital and dipolar parts, which can be as large, and isn't given as a value. In our tests on two oxides, with parallel spins, it was 0.9 and 2.9 times the measured one.", "The isomer shift is against Ru metal, from the density at the nucleus by a straight line that is fitted to the measured shifts of 11 sites. Four of those are complex ions, which we calculated in salts of our own choice. We haven't compared this nucleus's calculated couplings with measured ones.", "The gradients are those of the magnetic state, whose order, uneven filling of the orbitals or slight distortion can give a site a gradient or an asymmetry that the structure's symmetry forbids.", "The gradient at Ru depends on how its open d shell is filled, which spin–orbit coupling, left out here, can change. In our tests on four salts of Fe with nearly degenerate d orbitals, the splittings were mostly 1.6 to 3 times too large.", "The remaining notes are on the crystal's structure and ground state.", "Without a U, the gap in r²SCAN+rVV10 of a compound with moments on an open d shell can be several times too narrow.", "r²SCAN+rVV10 can choose the wrong magnetic order, or give one to a crystal that really has none."], "caution": "The crystal's structure or ground state is in some doubt; see the notes after the results.", "values": {"sites": {"Ru": {"isomer_shift_mm_per_s": -0.35, "quadrupole_coupling_mm_per_s": 0.65, "Vzz_1e21_V_per_m2": 8.39, "asymmetry": 0.03, "Vzz_axis": "towards a neighbouring F", "contact_hyperfine_field_T": null}}}, "structure": {"cell": {"a": 9.799, "b": 7.372, "c": 5.397, "beta": 92.33}, "sites": [["Ag", "4i", 0.3629, 0, 1.129], ["Ru", "2a", 0, 0, 0], ["Br", "8j", 0.1239, 0.238, 0.2468], ["F", "4i", 0.1375, 0, 0.768]], "relaxed_in": "r²SCAN+rVV10", "starting_structure": "a calculated one from the Alexandria database"}, "ground_state": {"method": "r²SCAN+rVV10", "program": "dft", "energy_above_hull_meV_per_atom": 71, "magnetic_order": "antiferromagnetic"}, "notes_on_the_results": {"notes": ["At Ru the calculation gives a contact hyperfine field of size 35.6 T.", "By Löwdin's projections, Ru's d orbitals hold 6.43 electrons, and dxy + dx²−y² − (dxz + dyz)/2 − dz² is +0.89, with z along the axis of Vzz. These counts move charge from anions to cations, so they compare only between sites with like neighbours, and to about 0.03 electron. A positive imbalance makes Vzz more positive, but uneven p orbitals, which aren't counted, often outweigh it.", "The remaining notes are on the crystal's structure and ground state.", "The crystal's relaxation moved far from the starting structure.", "The ground state leaves out spin–orbit coupling, which is strong on Ru, and can change or remove the moments, and with them the order and any gap."]}, "run_times": {"this_property": ["r²SCAN+rVV10 single point with electric field gradients (18 atoms, 96 k-points, spin-polarised): 42 s on 16 vCPUs (Intel Xeon).", "r²SCAN+rVV10 single point (18 atoms, 96 k-points, spin-polarised): 35 s on 16 vCPUs (Intel Xeon).", "Together these used 21 vCPU-minutes."]}}